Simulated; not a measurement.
{"formula": "LaPtIn4", "space_group": "Cmcm", "property": "electric field gradients and quadrupole couplings", "method": {"name": "r²SCAN", "program": "dft", "known_error": "These runs use's own PAW data, which differ from the ground state's."}, "notes": ["The gradients are for atoms at rest. Vzz is the tensor's principal value of largest size. A coupling is the size of eQVzz/h, for the isotope's tabulated quadrupole moment Q (Stone, IAEA, INDC(NDS)-0833, 2021). A site's number counts its element's sites in the structure's order.", "Spin–orbit coupling is left out, which can move the gradients at and beside Pt and In. In our tests it moved some heavy elements' by next to nothing, and Bi's in Bi₂Se₃ by over half.", "We haven't compared a gradient at Pt with measurement, so the known error doesn't cover it."], "caution": "Some of these results are doubtful; see the notes after them.", "structure": {"cell": {"a": 4.577, "b": 16.975, "c": 7.453}, "sites": [["La", "4c", 0, 0.3781, 0.25], ["Pt", "4c", 0, 0.7253, 0.25], ["In", "4a", 0, 0, 0], ["In", "4c", 0, 0.5679, 0.25], ["In", "8f", 0, 0.1839, 0.0502]], "relaxed_in": "r²SCAN", "starting_structure": "a calculated one from the Alexandria database"}, "values": {"sites": {"La": {"Vzz_1e21_V_per_m2": 9.41, "asymmetry": 0.08, "isotope": "139La", "quadrupole_coupling_size_MHz": 46.9, "highest_NQR_line_MHz": 10.0}, "Pt": {"Vzz_1e21_V_per_m2": 5.63, "asymmetry": 0.14, "Vzz_axis": "along c"}, "In1": {"Vzz_1e21_V_per_m2": -8.89, "asymmetry": 0.97, "isotope": "115In", "quadrupole_coupling_size_MHz": 166, "highest_NQR_line_MHz": 25.4}, "In2": {"Vzz_1e21_V_per_m2": -18.2, "asymmetry": 0.1, "isotope": "115In", "quadrupole_coupling_size_MHz": 341, "highest_NQR_line_MHz": 56.7}, "In3": {"Vzz_1e21_V_per_m2": 8.74, "asymmetry": 0.83, "isotope": "115In", "quadrupole_coupling_size_MHz": 163, "highest_NQR_line_MHz": 25.6}}}, "ground_state": {"method": "r²SCAN", "program": "dft", "energy_above_hull_meV_per_atom": 0, "magnetic_order": "none"}, "notes_on_the_results": {"notes": ["At Pt, a coarser mesh of k-points changes the gradient by 7%.", "By Löwdin's projections in the DFT code, Pt's d orbitals hold 9.06 electrons, and dxy + dx²−y² − (dxz + dyz)/2 − dz² is −0.02, with z along the axis of Vzz. These counts move charge from anions to cations, so they compare only between sites with like neighbours, and to about 0.03 electron. A positive imbalance makes Vzz more positive, but uneven p orbitals, which aren't counted, often outweigh it.", "The gradient at Pt is what is left of large parts that cancel.", "At La, In1, In2 and In3, a coarser mesh of k-points may change the gradient by up to a quarter, or by 0.04 × 10²¹ V/m² where it is small.", "Where the asymmetry is near 1, Vzz's sign and axis say little."]}, "run_times": {"this_property": ["r²SCAN single point with electric field gradients (12 atoms, 756 k-points): 82 s on 4 vCPUs (Intel Xeon).", "r²SCAN single point with electric field gradients on a coarser k-mesh as a check (12 atoms, 360 k-points): 46 s on 4 vCPUs (Intel Xeon).", "r²SCAN single point (12 atoms, 360 k-points): 21 s on 16 vCPUs (AMD EPYC).", "Together these used 14 vCPU-minutes."]}}